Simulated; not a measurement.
{"formula": "BaLaTe2", "space_group": "P6_3/mmc", "property": "relaxed structure and formation energy", "method": {"name": "r²SCAN+rVV10", "program": "dft"}, "notes": ["A learned potential took the relaxation's first steps, and DFT finished it. No distortion of lower symmetry was looked for, except any that an order of spins or orbitals brings, so the crystal may be unstable against one.", "The values with spin–orbit coupling rest on a further run, with no atom moved. All the others leave it out.", "The hull is built from a list of measured and predicted phases of these elements, in the same method. Most of those were relaxed by a learned potential and then loosely by DFT, which in a few left the potential's cell as it was.", "The states at the Fermi level are averaged over about 0.1 eV.", "The formation energy is relative to bcc Ba, double hcp La and trigonal Te."], "caution": "Some of these results are doubtful; see the notes after them.", "structure": {"cell": {"a": 4.654, "c": 16.069}, "sites": [["Ba", "2c", "1/3", "2/3", 0.25], ["La", "2a", 0, 0, 0], ["Te", "4f", "1/3", "2/3", 0.6143]], "relaxed_in": "r²SCAN+rVV10", "before_relaxation": {"source": "a calculated one from the Alexandria database", "space_group": "P6_3/mmc", "cell": {"a": 4.687, "c": 16.141}, "sites": [["Ba", "2c", "1/3", "2/3", 0.25], ["La", "2a", 0, 0, 0], ["Te", "4f", "1/3", "2/3", 0.6132]]}}, "values": {"formation_energy_eV_per_atom": -1.928, "energy_above_hull_meV_per_atom": 50, "cohesive_energy_eV_per_atom": 4.79, "band_gap_eV": 0.0, "states_at_fermi_level_per_eV_per_atom": 0.54, "unenhanced_sommerfeld_coefficient_mJ_per_K2_per_mol_of_atoms": 1.28, "density_g_per_cm3": 5.85, "volume_Å3_per_atom": 37.68, "magnetic_order": "none", "formation_energy_with_spin_orbit_eV_per_atom": -1.922, "band_gap_with_spin_orbit_eV": 0.0, "states_at_fermi_level_with_spin_orbit_per_eV_per_atom": 0.54, "dimensions_of_bonding": 3, "is_polar": false, "nearest_neighbours_Å": {"La–Te": 3.25, "Ba–Te": 3.46}, "neighbours": {"Ba": "6 Te at 3.46 Å [BaTe₆ trigonal prism]", "La": "6 Te at 3.25 Å [LaTe₆ octahedron]", "Te": "3 La at 3.25 Å and 3 Ba at 3.46 Å"}, "lowest_mixture_of_other_formulas": [{"formula": "BaTe", "space_group": "Fm-3m", "share_of_atoms": 0.5, "formation_energy_eV_per_atom": -2.114, "structure_is_from": "the Materials Project"}, {"formula": "LaTe", "space_group": "Fm-3m", "share_of_atoms": 0.5, "formation_energy_eV_per_atom": -1.842, "structure_is_from": "the Materials Project"}], "energy_above_that_mixture_meV_per_atom": 50}, "notes_on_the_results": {"notes": ["Through its 6 Te, Ba shares edges with 6 Ba and 6 La, and corners with 6 La. Through its 6 Te, La shares edges with 6 Ba and 6 La, and corners with 6 Ba.", "Another structure of this formula, one from Alexandria in space group R-3m, lies 23 meV per atom below the crystal. That structure has a formation energy of −1.950 eV per atom and 37.7 Å³ per atom, and is listed with 4 atoms in its primitive cell. On its own mesh of k-points, that structure's gap is zero in r²SCAN+rVV10.", "No lower state came from starting with parallel or opposed spins. The first, coarse run had moments, which died in the relaxation."], "on_the_method": {"known_error": "On compounds with a large volume per atom in our tests, it missed measured formation enthalpies by 0.06 eV per atom and volumes by 1.7% on average. Its competing phases and elements may have used any of our builds. Put on one zero, their energies agreed within 0.13 meV per atom in nine of ten, but about one magnetic run in fifty ended in another state."}}, "run_times": {"relaxation_and_ground_state": ["The learned potential PET-MAD, first guess at the structure, which DFT may not use (8 atoms): 9 s on 4 vCPUs (AMD EPYC).", "r²SCAN+rVV10 single point, 6 runs (8 atoms): from 14 s (50 k-points, spin-polarised) to 25 s (192 k-points, spin-polarised, light settings) on 4 vCPUs (Intel Xeon), summing to 1.9 min.", "r²SCAN+rVV10 single point, 4 runs (spin-polarised, light settings): from 8 s (16 atoms, 96 k-points) to 19 s (16 atoms, 128 k-points) on 16 vCPUs, summing to 44 s.", "r²SCAN+rVV10 relaxation, 3 runs (8 atoms, 5 steps): from 7 s (192 k-points, spin-polarised) to 8 s (363 k-points) on 16 vCPUs (AMD EPYC), summing to 23 s.", "r²SCAN+rVV10 single point with band energies (8 atoms, 243 k-points, bands at 78 k-points): 6 s on 16 vCPUs (AMD EPYC).", "r²SCAN+rVV10 single point with density of states (8 atoms, 98 k-points, 784-point k-mesh for the density of states): 5 s on 16 vCPUs (AMD EPYC).", "r²SCAN+rVV10+SOC single point with density of states (8 atoms, 98 k-points, 784-point k-mesh for the density of states): 32 s on 16 vCPUs (Intel Xeon).", "Together these used 38 vCPU-minutes."]}}